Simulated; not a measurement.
{"formula": "PrOCl", "space_group": "P4/nmm", "property": "Raman spectrum", "method": {"name": "harmonic modes at Γ, from force constants, Born charges and Raman tensors by perturbation theory in r²SCAN, with Placzek's formula for a powder's areas at 532 nm and 300 K, off resonance", "program": "Our DFT code, with our own scripts for the modes, their symmetries and their areas", "known_error": "In our tests on 40 insulators, half of 110 measured Raman lines were met within 1.4%, and nine in ten within 7%; the line of largest area was the one that is measured strongest in 8 of 10 crystals (whose spectra we took from memory), and no efficiency was set against a measured one."}, "notes": ["Strongest means of largest area. Widths aren't calculated, and a narrow line may stand taller.", "Only a few kinds of bond are examined in naming a mode's motion, so it may also stretch others.", "Our tests of these vibrations against measurement had no crystal with a partly filled 4f shell in the core.", "The remaining notes are on the crystal's structure and ground state.", "Pr is calculated as trivalent, with its 4f electrons held in the core, so their moment and levels are left out. Its PAW file is pslibrary's, regenerated with an added f projector that was set by agreement with VASP.", "Pr's filled 4f level can really lie above the anions' bands, and narrow the gap greatly.", "The gap in r²SCAN is usually too narrow, unless a real 4f level lies inside it."], "caution": "Some of these results are doubtful; see the notes after them.", "structure": {"origin_choice": 2, "cell": {"a": 4.092, "c": 6.847}, "sites": [["Pr", "2c", 0.25, 0.25, 0.175], ["O", "2a", 0.75, 0.25, 0], ["Cl", "2c", 0.25, 0.25, 0.6284]], "relaxed_in": "r²SCAN", "starting_structure": "a measured one from the Crystallography Open Database"}, "values": {"lines_allowed_by_symmetry": 6, "strongest_line_cm-1": 471, "strongest_line_percent_of_area": 34, "strongest_line_efficiency_1e-9_per_cm_per_sr": 140, "total_efficiency_1e-9_per_cm_per_sr": 400, "lines": [{"frequency_cm-1": 122, "symmetry": "Eg", "area_percent_of_strongest": 35, "kinetic_energy_and_motion": "Pr 99%"}, {"frequency_cm-1": 178, "symmetry": "Eg", "area_percent_of_strongest": 6, "kinetic_energy_and_motion": "Cl 99%"}, {"frequency_cm-1": 186, "symmetry": "A1g", "area_percent_of_strongest": 54, "kinetic_energy_and_motion": "Pr 76%, Cl 24%"}, {"frequency_cm-1": 214, "symmetry": "A1g", "area_percent_of_strongest": 10, "kinetic_energy_and_motion": "Cl 76%, Pr 24%"}, {"frequency_cm-1": 362, "symmetry": "B1g", "area_percent_of_strongest": 85, "kinetic_energy_and_motion": "O 100%; stretches Pr–O"}, {"frequency_cm-1": 471, "symmetry": "Eg", "area_percent_of_strongest": 100, "kinetic_energy_and_motion": "O 99%; stretches Pr–O"}], "optical_modes_by_where_symmetry_allows_them": {"Raman": "2A1g + B1g + 3Eg", "infrared": "2A2u + 2Eu"}, "mean_electronic_permittivity": 4.06}, "ground_state": {"method": "r²SCAN", "program": "our DFT code", "energy_above_hull_meV_per_atom": 0, "magnetic_order_without_4f_moments": "none"}, "notes_on_the_results": {"notes": ["The line at 362 cm⁻¹ is 85% as strong as the strongest, so a small error could make them change places.", "A separate calculation of its harmonic spectrum, by frozen waves, found no imaginary mode at its own wavevectors."]}, "run_times": {"this_property": ["Our DFT code, r²SCAN DFPT Γ-point phonons, permittivity and Born charges with their ground state (6 atoms, 72 k-points, 144-point k-mesh for the field's response in a reduced basis, 480-point k-mesh for the sum of the electric susceptibility): 1.9 min on 4 vCPUs (AMD EPYC).", "Our DFT code, r²SCAN DFPT Raman tensors and χ⁽²⁾ with their ground state (6 atoms, 48 k-points, 144-point k-mesh for the field's response in a reduced basis): 1.9 min on 16 vCPUs (Intel Xeon).", "Together these used 38 vCPU-minutes."]}}